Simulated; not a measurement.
{"formula": "Sr2NiRuO6", "space_group": "I4/m", "property": "band gap", "method": {"name": "HSE06, without phonons or spin–orbit coupling", "program": "dft", "known_error": "In our tests on 44 magnetic insulators of 3d metals, HSE06 missed the measured gap, mostly an edge of absorption, by 0.7 eV on average, and was usually too wide."}, "notes": ["An atomic sphere holds only a third to three quarters of a 4d or 5d ion's spin.", "Coordinates of k are in the reciprocal axes of the conventional cell.", "The remaining notes are on the crystal's structure and ground state.", "r²SCAN+U can choose the wrong magnetic order, or give one to a crystal that really has none."], "caution": "Some of these results are doubtful; see the notes after them.", "structure": {"cell": {"a": 5.502, "c": 7.936}, "sites": [["Sr", "4d", 0, 0.5, 0.25], ["Ni", "2a", 0, 0, 0], ["Ru", "2b", 0, 0, 0.5], ["O", "4e", 0, 0, 0.2575], ["O", "8h", 0.2231, 0.2917, 0]], "relaxed_in": "r²SCAN+U (U = 2.4 eV on Ni)", "starting_structure": "a calculated one from the Alexandria database"}, "values": {"band_gap_eV": 0.62, "gap_type": "direct", "valence_top_at": "zone-boundary point k = (0, 0, 1)", "conduction_bottom_at": "zone-boundary point k = (0, 0, 1)", "least_direct_gap_eV": 0.62, "sizes_of_the_largest_moments_within_atomic_spheres_μB": {"Ni": 1.71, "Ru": 1.11, "O": 0.21}}, "ground_state": {"method": "r²SCAN+U", "program": "dft", "energy_above_hull_meV_per_atom": 8, "band_gap_eV": 0.0, "magnetic_order": "ferromagnetic"}, "notes_on_the_results": {"notes": ["Both edges belong to the majority spin.", "HSE06 can hold up moments and open a false gap in a compound of a 4d or 5d metal that is really a metal, as many ruthenates and molybdates are.", "The structure was relaxed as a metal's, since r²SCAN+U leaves it no gap.", "The remaining notes are on the crystal's structure and ground state.", "The Ru ions lie on a symmetry axis and, by a rough count from the net moment, may have their d level partly filled. Uniform strains that split it led to no clearly lower state, but no run started from a Jahn–Teller distortion that alternates from ion to ion. So r²SCAN+U could have missed a gap that needs such a distortion, or an order of the orbitals or charges.", "The crystal comes out as a metal with its U, which suits insulators: a U favours moments, and an order of charges or orbitals that would open a gap can be missed.", "The ground state leaves out spin–orbit coupling, which is strong on Ru, and can change or remove the moments, and with them the order and any gap."]}, "run_times": {"this_property": ["HSE06 single point with band energies, 3 runs (10 atoms, 5×5×5 k-mesh, spin-polarised): from 35 s (bands at 3 k-points) to 49 s (bands at 9 k-points) on 16 vCPUs (AMD EPYC), summing to 2.0 min.", "PBEsol+U single point, 6 runs (10 atoms, 3×3×3 k-mesh, spin-polarised): 4 to 6 s each on 4 vCPUs (AMD EPYC), summing to 33 s.", "PBEsol+U search for the lowest filling of the orbitals (10 atoms, 3×3×3 k-mesh, spin-polarised, light settings): 31 s on 4 vCPUs (AMD EPYC).", "Together these used 37 vCPU-minutes."]}}